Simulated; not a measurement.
{"material": "amorphous SiO₂/largely crystalline HfO₂ with an oxide layer of 50% Dy and 50% Y", "family": "dipole layers between amorphous silica and largely crystalline hafnia", "design": {"dopant": "Dy", "codopant": "Y", "share": 50}, "added_cations_1e14_per_cm2": {"Dy": 3.63, "Y": 3.63}, "method": "Learned potentials made this structure. NEP89 quenched the two films, and PET-MAD relaxed them, and then, with every mass set to 25 u, melted the middle of the stack at 5000 K, held it at 3200 K for 4.5 ps, cooled it to 1400 K in 9 ps and then to 100 K, and relaxed it. r²SCAN in our DFT code at 500 eV (PAW, Γ point, dipole correction) then relaxed it for up to 12 steps, towards 0.12 eV/Å. Atoms tagged 0 stayed where the potentials put them, and those tagged 2 moved as one body. The undoped stacks' and crystalline oxides' values were calculated beforehand in our DFT code, with the same PAW files. A threshold shift is the vacuum step of a blank, which is the same stack with a layer of HfO₂, less this stack's. The learned potential is poor for open 4f shells, so it melted Y in place of Dy, and only the DFT relaxation tells the two apart. There Dy is trivalent, with its 4f electrons held in the core, so their levels are left out of the gap.", "check_against_measurements": "This method missed its check: for six elements, differences between mean shifts were 0.32 V off, where 0.25 was allowed and predicting no change gives 0.44. That supports a large change's direction, and not its size. The other quantities are unchecked. Measured with Dy alone, in other stacks: about −0.25 V from a 1 nm cap, of which an unknown share reached the interface (Van Elshocht et al., Journal of Vacuum Science and Technology B 27, 209, 2009). Measured with Y alone, in other stacks: −0.14 V for 0.1 nm of its oxide, and −0.22 V for 0.7 nm (Zheng et al., IEEE Transactions on Electron Devices, 2022).", "limits": "There is no silicon channel, gate metal or fixed charge, and the layer was put at the interface by hand. The potentials have no explicit long-range electrostatics. PET-MAD's energies favour large dipoles more than r²SCAN's do, so it probably exaggerates differences between layers. The slab's free faces can set its gap. The melt's height is fixed by an assumed volume for each oxide, which the added thickness mostly repeats.", "note": "This is one small glass. Its step scatters from glass to glass by 0.6 to 1.2 V, depending on the layer, so only the mean of many is a prediction. A state's shares are as our DFT code divides it among the atoms, and another division would give other shares.", "caution": "Some of these results are doubtful; see the notes after them.", "zero_of_the_shifts": "The blank only adds HfO₂ to HfO₂, which should shift nothing, yet its vacuum step lies 0.26 ± 0.05 V from that of the stack with no layer, for an unknown cause. So the zero of these shifts is unsure by about that much, and those from the blank were mostly more negative than the measured ones.", "threshold_shift_of_all_cells_V": {"mean": -0.301, "standard_error": 0.07, "cells": 128, "mean_from_the_stack_with_no_layer": -0.036}, "r2SCAN": {"vacuum_step_hafnia_less_silica_eV": -0.056, "slab_gap_eV": 3.959, "highest_filled_state_shares": {"O": 0.94, "Si": 0.0, "Hf": 0.01, "Dy": 0.02, "Y": 0.03}, "lowest_empty_state_shares": {"O": 0.72, "Si": 0.17, "Hf": 0.04, "Dy": 0.03, "Y": 0.03}, "threshold_shift_V": -1.888, "largest_force_left_eV_per_angstrom": 0.144, "dopants": {"Dy": {"effective_coordination_number": 5.47, "oxygen_bond_angstrom": 2.251, "share_of_its_oxygens_on_Si": 0.35, "share_of_its_oxygens_on_Hf": 0.7}, "Y": {"effective_coordination_number": 4.94, "oxygen_bond_angstrom": 2.228, "share_of_its_oxygens_on_Si": 0.33, "share_of_its_oxygens_on_Hf": 0.56}}, "Si_O_Si_bridges": 41, "oxygens_on_one_Si": 13, "O_O_bonds": 0}, "structure_from_the_learned_potentials": {"cell_angstrom": [10.5, 10.5, 29.0], "elements": "O O O O O Si Si O Si Si Si Si O O O O O O Si O O O Si O Si Si O Si Si O O O O O O Si O O O O Si O O O O Si Si Si O O O Si Si Si O O O O O O O Si O O O Si O O Si Si O O Hf Hf O Hf Hf O Hf O O O O O Hf O O O O Hf O O Hf Hf Hf Hf Hf O Hf O O Hf Hf O O O O O O O O Hf O O Hf O Hf O O O O O Hf O O Hf O O O O O Hf O O O O Hf O Hf O O O Hf O O Dy Dy O O Y O O O O O Y Dy Y O O O Dy O Y", "tags": "11100010101011010011110001001100010111001110101101010011110111000111000021212112221112111112212111112221211122222222222121111112212221112112122211111111111111111111", "positions_angstrom": [[7.849, 0.255, 10.09], [1.423, 7.809, 9.805], [0.366, 8.05, 12.341], [3.056, 2.138, 5.122], [9.836, 2.84, 7.415], [6.588, 8.017, 8.372], [10.346, 6.478, 12.405], [6.633, 6.939, 7.168], [2.939, 8.24, 9.179], [5.746, 5.693, 6.68], [6.873, 3.091, 10.915], [9.728, 3.36, 5.861], [9.827, 9.187, 10.014], [10.136, 0.204, 13.716], [7.892, 8.933, 8.217], [4.934, 8.598, 14.917], [4.562, 0.267, 6.29], [6.863, 2.815, 7.355], [5.334, 8.219, 11.038], [2.195, 5.389, 10.545], [8.311, 3.006, 10.086], [6.33, 7.543, 9.915], [1.737, 2.535, 5.956], [1.404, 1.349, 7.032], [3.181, 6.99, 6.535], [0.887, 6.068, 9.836], [0.522, 5.616, 8.364], [4.098, 9.515, 7.156], [0.577, 8.872, 10.955], [7.819, 1.072, 14.92], [2.936, 9.624, 8.308], [5.341, 8.984, 8.045], [10.031, 4.957, 5.986], [1.461, 10.152, 11.265], [1.696, 6.51, 6.134], [9.81, 2.701, 10.571], [3.822, 8.253, 10.473], [4.01, 6.251, 14.568], [3.284, 7.019, 8.17], [5.412, 4.876, 8.041], [8.548, 1.91, 16.173], [0.254, 1.765, 9.574], [5.191, 7.448, 12.419], [1.871, 3.975, 6.724], [8.784, 3.386, 15.587], [6.883, 3.196, 5.76], [5.211, 7.21, 14.021], [1.538, 4.317, 11.65], [3.531, 8.483, 6.033], [7.822, 1.719, 17.674], [0.426, 2.668, 5.0], [8.58, 10.381, 14.108], [5.512, 3.273, 8.155], [0.095, 1.511, 7.988], [10.097, 6.374, 10.772], [9.318, 6.087, 13.524], [6.687, 6.654, 14.34], [1.087, 5.402, 12.822], [6.562, 4.777, 5.631], [7.786, 10.043, 12.736], [9.866, 2.038, 12.017], [8.781, 9.963, 9.051], [9.449, 0.382, 7.89], [4.343, 6.039, 5.955], [8.344, 2.953, 5.153], [7.02, 0.206, 11.481], [5.71, 2.998, 9.735], [5.717, 9.768, 11.275], [0.892, 5.282, 6.826], [4.426, 1.811, 5.913], [4.299, 2.592, 7.336], [5.72, 2.302, 5.065], [7.47, 1.846, 23.57], [0.324, 2.955, 19.886], [2.218, 0.703, 23.989], [0.461, 8.042, 19.802], [3.97, 1.853, 23.569], [5.752, 9.509, 20.321], [1.104, 1.135, 12.57], [2.215, 5.956, 23.997], [0.467, 3.106, 21.991], [9.218, 8.396, 23.939], [4.225, 4.108, 18.124], [5.568, 3.749, 14.802], [4.169, 2.969, 19.846], [5.722, 0.703, 23.993], [2.399, 5.312, 16.464], [3.825, 6.634, 18.385], [2.109, 2.944, 12.193], [7.5, 3.01, 19.811], [0.467, 4.134, 18.302], [0.465, 5.632, 22.182], [3.965, 7.106, 23.567], [2.288, 10.444, 18.43], [9.218, 9.764, 22.46], [5.773, 5.653, 18.679], [7.479, 8.284, 19.858], [5.708, 4.325, 20.366], [2.137, 5.409, 18.601], [9.228, 7.072, 20.01], [9.215, 5.954, 24.0], [0.467, 1.849, 23.57], [5.719, 9.768, 22.464], [5.894, 1.848, 19.852], [5.717, 5.959, 23.996], [2.216, 9.46, 20.236], [7.663, 9.56, 18.196], [1.336, 7.737, 15.332], [7.47, 0.381, 22.172], [5.717, 3.145, 23.944], [9.218, 3.141, 23.952], [2.217, 9.77, 22.461], [2.214, 8.398, 23.933], [0.467, 8.358, 21.98], [7.468, 7.104, 23.569], [0.467, 0.385, 22.174], [9.217, 4.514, 22.478], [7.477, 3.104, 21.991], [5.714, 8.399, 23.939], [9.267, 9.572, 20.292], [3.968, 8.358, 21.981], [2.162, 0.661, 14.121], [4.402, 4.687, 15.964], [2.152, 6.859, 20.189], [3.55, 1.359, 18.93], [9.352, 0.299, 18.543], [2.265, 3.965, 20.215], [7.472, 8.353, 21.983], [3.966, 5.631, 22.184], [5.047, 1.115, 16.483], [3.971, 0.384, 22.177], [5.718, 4.519, 22.474], [2.219, 3.144, 23.944], [7.32, 4.343, 18.361], [9.214, 4.248, 20.35], [5.72, 7.006, 20.176], [0.466, 7.106, 23.566], [0.393, 9.38, 18.129], [3.968, 8.035, 19.931], [9.216, 0.698, 23.99], [9.091, 1.758, 19.937], [7.469, 5.63, 22.183], [2.215, 4.517, 22.473], [3.969, 3.106, 21.987], [8.766, 9.121, 15.107], [0.589, 9.777, 15.511], [5.721, 0.333, 18.311], [5.601, 6.043, 16.65], [7.323, 6.987, 18.277], [7.5, 7.644, 16.164], [9.867, 0.951, 16.553], [6.598, 1.716, 11.789], [2.57, 9.957, 16.436], [9.047, 6.236, 16.285], [0.693, 6.729, 18.147], [7.469, 4.547, 14.072], [3.275, 7.695, 16.374], [9.18, 5.583, 18.395], [0.233, 4.036, 10.679], [6.947, 4.264, 11.974], [0.825, 1.286, 18.932], [0.424, 5.859, 15.396], [4.037, 9.169, 18.259], [4.139, 0.252, 14.965]]}, "structure_after_r2SCAN": {"cell_angstrom": [10.5, 10.5, 29.0], "elements": "O O O O O Si Si O Si Si Si Si O O O O O O Si O O O Si O Si Si O Si Si O O O O O O Si O O O O Si O O O O Si Si Si O O O Si Si Si O O O O O O O Si O O O Si O O Si Si O O Hf Hf O Hf Hf O Hf O O O O O Hf O O O O Hf O O Hf Hf Hf Hf Hf O Hf O O Hf Hf O O O O O O O O Hf O O Hf O Hf O O O O O Hf O O Hf O O O O O Hf O O O O Hf O Hf O O O Hf O O Dy Dy O O Y O O O O O Y Dy Y O O O Dy O Y", "tags": "11100010101011010011110001001100010111001110101101010011110111000111000021212112221112111112212111112221211122222222222121111112212221112112122211111111111111111111", "positions_angstrom": [[7.895, 0.235, 10.088], [1.449, 7.789, 9.809], [0.405, 8.05, 12.323], [3.056, 2.138, 5.122], [9.836, 2.84, 7.415], [6.588, 8.017, 8.372], [10.343, 6.493, 12.405], [6.633, 6.939, 7.168], [2.949, 8.241, 9.188], [5.746, 5.693, 6.68], [6.928, 3.021, 10.911], [9.728, 3.36, 5.861], [9.874, 9.166, 9.987], [10.467, 0.218, 13.638], [7.892, 8.933, 8.217], [5.225, 8.842, 14.666], [4.562, 0.267, 6.29], [6.863, 2.815, 7.355], [5.373, 8.188, 11.042], [2.26, 5.428, 10.487], [8.39, 2.95, 10.118], [6.345, 7.517, 9.898], [1.737, 2.535, 5.956], [1.404, 1.349, 7.032], [3.181, 6.99, 6.535], [0.881, 6.033, 9.844], [0.522, 5.616, 8.364], [4.098, 9.515, 7.156], [0.629, 8.87, 10.937], [8.11, 0.773, 14.991], [2.936, 9.624, 8.308], [5.341, 8.984, 8.045], [10.031, 4.957, 5.986], [1.556, 10.131, 11.188], [1.696, 6.51, 6.134], [9.908, 2.714, 10.586], [3.88, 8.323, 10.444], [4.539, 6.389, 14.782], [3.284, 7.019, 8.17], [5.412, 4.876, 8.041], [8.902, 1.816, 16.053], [0.316, 1.781, 9.556], [5.166, 7.336, 12.36], [1.871, 3.975, 6.724], [8.864, 3.212, 15.282], [6.883, 3.196, 5.76], [5.53, 7.385, 13.947], [1.643, 4.35, 11.585], [3.531, 8.483, 6.033], [8.36, 1.754, 17.622], [0.426, 2.668, 5.0], [8.961, 10.244, 14.059], [5.512, 3.273, 8.155], [0.095, 1.511, 7.988], [10.095, 6.371, 10.774], [9.349, 6.083, 13.53], [7.011, 6.826, 14.066], [1.156, 5.429, 12.761], [6.562, 4.777, 5.631], [8.094, 10.004, 12.692], [10.08, 2.105, 12.035], [8.812, 9.94, 9.048], [9.449, 0.382, 7.89], [4.343, 6.039, 5.955], [8.344, 2.953, 5.153], [7.172, 0.14, 11.532], [5.764, 2.94, 9.72], [5.876, 9.682, 11.393], [0.892, 5.282, 6.826], [4.426, 1.811, 5.913], [4.299, 2.592, 7.336], [5.72, 2.302, 5.065], [8.317, 1.922, 23.434], [1.152, 3.032, 19.775], [3.064, 0.778, 23.853], [1.296, 8.184, 19.675], [4.816, 1.928, 23.434], [6.518, 9.539, 20.176], [1.356, 1.153, 12.498], [3.061, 6.032, 23.861], [1.313, 3.182, 21.855], [10.064, 8.472, 23.803], [4.946, 4.157, 18.047], [5.505, 3.472, 14.582], [4.984, 3.045, 19.781], [6.568, 0.778, 23.857], [2.988, 5.198, 16.407], [4.74, 6.682, 17.998], [2.278, 3.007, 12.092], [8.313, 3.064, 19.707], [1.318, 4.259, 18.26], [1.311, 5.707, 22.047], [4.811, 7.182, 23.431], [3.046, 10.606, 18.301], [10.064, 9.839, 22.325], [6.656, 5.64, 18.417], [8.285, 8.318, 19.677], [6.548, 4.428, 20.193], [2.989, 5.493, 18.525], [10.034, 7.19, 19.851], [10.061, 6.03, 23.864], [1.313, 1.925, 23.434], [6.565, 9.843, 22.328], [6.693, 1.922, 19.782], [6.563, 6.034, 23.861], [2.98, 9.555, 20.086], [8.423, 9.69, 18.196], [1.938, 7.857, 15.21], [8.316, 0.457, 22.036], [6.563, 3.22, 23.808], [10.064, 3.216, 23.817], [3.063, 9.846, 22.325], [3.06, 8.473, 23.797], [1.313, 8.433, 21.844], [8.314, 7.179, 23.433], [1.313, 0.46, 22.039], [10.063, 4.589, 22.342], [8.323, 3.18, 21.855], [6.56, 8.474, 23.803], [10.144, 9.665, 20.167], [4.814, 8.434, 21.845], [2.526, 0.754, 13.978], [4.926, 4.664, 15.954], [3.111, 6.942, 20.039], [4.294, 1.377, 19.096], [10.094, 0.377, 18.426], [3.095, 4.07, 20.135], [8.318, 8.429, 21.847], [4.813, 5.706, 22.048], [5.463, 1.209, 16.562], [4.817, 0.46, 22.041], [6.564, 4.594, 22.339], [3.065, 3.219, 23.809], [8.249, 4.402, 18.271], [10.061, 4.318, 20.237], [6.568, 7.041, 19.905], [1.312, 7.181, 23.431], [1.138, 9.495, 17.975], [4.834, 8.095, 19.762], [10.062, 0.773, 23.855], [9.906, 1.844, 19.796], [8.316, 5.706, 22.047], [3.061, 4.592, 22.338], [4.815, 3.182, 21.852], [9.344, 8.959, 14.946], [1.146, 9.88, 15.412], [6.458, 0.395, 18.253], [6.724, 5.437, 16.272], [8.128, 7.058, 17.96], [8.396, 7.187, 15.738], [10.332, 1.006, 16.361], [6.694, 1.647, 11.818], [3.146, 10.17, 16.286], [10.056, 5.996, 16.171], [1.594, 6.89, 18.074], [7.504, 4.427, 14.036], [3.823, 7.988, 16.316], [10.078, 5.661, 18.316], [0.321, 4.082, 10.609], [6.979, 4.213, 11.938], [1.574, 1.445, 18.644], [1.345, 5.861, 15.16], [4.728, 9.259, 18.098], [4.653, 0.637, 14.858]]}, "notes_on_the_results": {"known_limit": "Where our DFT code holds a lanthanide's 4f shell in the core, it uses pslibrary's PAW files with an added f projector. That projector was set by agreement with VASP, so a repeat in VASP isn't wholly independent. "}, "run_times": ["melt and quench of 2 cells with the learned potential PET-MAD, 64 runs (164 atoms): 2,441 to 5,552 s each on 4 vCPUs (AMD EPYC, Intel Xeon).", "r²SCAN relaxation in our DFT code, 128 runs (164 atoms): 108 to 2,228 s each on 16 vCPUs (AMD EPYC, Intel Xeon).", "HSE06 single point in our DFT code, 4 runs (164 atoms): 458 to 1,429 s each on 16 vCPUs (AMD EPYC, Intel Xeon)."]}